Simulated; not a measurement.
{"formula": "SrBi2PtO6", "space_group": "R3", "property": "refractive index and optical absorption", "method": {"name": "r²SCAN by independent particles, moved to HSE06's gap, without excitons, local fields, phonons or spin–orbit coupling", "program": "dft", "known_error": "In our tests on 54 crystals with direct gaps over 1.2 eV, it missed the refractive index measured below the gap by 3% on average, while Abbe numbers were about a quarter too high, and absorption near the edge was often only half the measured."}, "notes": ["If p, d or f levels of Bi and Pt form a band edge, spin–orbit coupling mixes them, which can brighten a weak or forbidden transition, though not one that parity forbids.", "If this gap lies between the filled and the empty d levels of Pt, excitations within that shell can absorb light far below it.", "The onsets share the error of HSE06's gap. We have no test on such crystals, and in our tests on nine compounds of Pd, Pt or Ir without moments, none an oxide, fluoride or chloride, HSE06 missed the measured gap by 0.3 eV on average, either way.", "Coordinates of k are in the reciprocal axes of the conventional cell.", "The remaining notes are on the crystal's structure and ground state.", "In our tests on compounds of Rh, Ir, Pd, Pt or Au with oxygen or a halogen, the gap in r²SCAN was typically 30 to 50% narrower than HSE06's, which may itself be too wide.", "With spin–orbit coupling a gap in r²SCAN is usually too narrow, so it needn't be nearer the real one than the gap without."], "caution": "Some of these results are doubtful; see the notes after them.", "structure": {"cell": {"a": 5.921, "c": 14.922}, "sites": [["Sr", "3a", 0, 0, 0], ["Bi", "3a", 0, 0, 0.2189], ["Bi", "3a", 0, 0, 0.7287], ["Pt", "3a", 0, 0, 0.5209], ["O", "9b", 0.0181, 0.7531, 0.6064], ["O", "9b", 0.0601, 0.3332, 0.1185]], "relaxed_in": "r²SCAN", "starting_structure": "a calculated one from the Alexandria database"}, "values": {"refractive_index_at_long_wavelengths": 2.43, "electronic_permittivity": 5.9, "refractive_index_at_589_nm": 2.58, "refractive_index_at_589_nm_by_polarisation": {"across c": 2.6, "along c": 2.54}, "birefringence_at_long_wavelengths": 0.044, "birefringence_at_589_nm": 0.055, "abbe_number": null, "onset_of_direct_absorption_at_1_per_μm_eV": 2.67, "onset_above_band_gap_eV": 0.07, "onset_of_direct_absorption_at_10_per_μm_eV": 3.2, "direct_absorption_at_589_nm_per_μm": 0, "efficiency_of_an_ideal_solar_cell_0.5_μm_thick_by_direct_absorption_percent": 8.9}, "ground_state": {"method": "r²SCAN", "program": "dft", "energy_above_hull_meV_per_atom": 116, "magnetic_order": "none"}, "notes_on_the_results": {"notes": ["Every transition is moved up by 0.91 eV, which makes the least direct gap 2.62 eV, as in HSE06. That is also its band gap, to within 0.02 eV.", "The transition across r²SCAN's least direct gap, at the zone-boundary point k = (0, 0.5, 1), is weak: its Kane energy 2|p|²/m is 0.10 eV, as a mean over polarisations (0.08 across c and 0.14 along c). The first transition at that point whose mean Kane energy is 1 eV or more lies 2.62 eV higher.", "The polarisations' onsets lie close together: their spread, from where one reaches 1 per μm to where all do, is 0.04 eV.", "Up to 10 eV, the mean ε₂, smoothed by 0.1 eV, has peaks of 2.7 at 3.3 eV and 10 at 6.3 eV.", "The mean index rises by 0.1667 from 656 to 486 nm, for an Abbe number of 9.5, which doesn't count, since the crystal absorbs at or near those wavelengths.", "Sunlight (AM1.5G) offers 5.0 mA/cm² above the band gap of 2.60 eV, of which a film 500 nm thick on a mirror, with no reflection at its front, absorbs 4.2. With only the radiative loss of a perfect absorber with that gap, a film's efficiency would be 8.9%.", "Spin–orbit coupling, which is left out, narrows the least direct gap by 0.24 eV, and may move the onsets by as much."]}, "run_times": {"this_property": ["HSE06 single point with band energies (10 atoms, 4×4×4 k-mesh, bands at 1 k-point): 17 s on 16 vCPUs (AMD EPYC).", "r²SCAN single point with independent-particle optics (10 atoms, 5×5×5 k-mesh, 90 bands, k·p interpolation between the k-points): 23 s on 4 vCPUs (AMD EPYC).", "r²SCAN single point with independent-particle optics (10 atoms, 5×5×5 k-mesh, 1 k-point for the optics, 26 empty bands): 17 s on 4 vCPUs (AMD EPYC).", "Together these used 7.2 vCPU-minutes."]}}